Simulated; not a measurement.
{"formula": "CeAmIn6", "space_group": "P4/mmm", "property": "electric field gradients and quadrupole couplings", "method": {"name": "r²SCAN", "program": "dft", "known_error": "These runs use the DFT code's usual PAW data, as the ground state did."}, "notes": ["The gradients are for atoms at rest. Vzz is the tensor's principal value of largest size. A coupling is the size of eQVzz/h, for the isotope's tabulated quadrupole moment Q (Stone, IAEA, INDC(NDS)-0833, 2021). A site's number counts its element's sites in the structure's order.", "Spin–orbit coupling is left out, which can move the gradients at and beside Ce, Am and In. In our tests it moved some heavy elements' by next to nothing, and Bi's in Bi₂Se₃ by over half.", "The gradients are those of the magnetic state, whose order, uneven filling of the orbitals or slight distortion can give a site a gradient or an asymmetry that the structure's symmetry forbids. Where it makes a site's atoms differ, the largest is given. An NQR line leaves out the hyperfine field of that order, which would split it.", "The remaining notes are on the crystal's structure and ground state.", "Nearly all the compounds of Am from which the hull is built are copies of like elements' compounds, so a missing competing phase is likelier than usual.", "r²SCAN leaves the 4f electron of trivalent Ce at the Fermi level, which can make an insulator a metal. A partly filled 4f shell has several states in r²SCAN, and a calculation can end in one that is up to 0.1 eV per atom above the lowest.", "A partly filled 5f shell has several states in r²SCAN, and a calculation can end in one that is up to 0.1 eV per atom above the lowest, with another gap and another ranking of the magnetic orders. In our tests, r²SCAN's volumes for metals with moments on americium ran from 4 to 15% too large. In our tests against measurement, r²SCAN bound trivalent americium too weakly, by about 0.8 eV for each Am atom, and tetravalent by 0.4. So it can make americium divalent where it really isn't.", "The ground state's moments on americium are the spins alone, without the orbital moments that spin–orbit coupling brings. In trivalent americium, the usual kind, the orbital moment cancels the spin, so americium may really have no moment.", "r²SCAN can give a metal moments that are too large, or that the real one lacks, and can choose the wrong order."], "values": {"sites": {"Ce": {"Vzz_1e21_V_per_m2": null}, "Am": {"Vzz_1e21_V_per_m2": null}, "In1": {"Vzz_1e21_V_per_m2": 12.3, "asymmetry": 0.0, "Vzz_axis": "along c", "isotope": "115In", "quadrupole_coupling_size_MHz": 230, "highest_NQR_line_MHz": 38.4}, "In2": {"Vzz_1e21_V_per_m2": 11.5, "asymmetry": 0.0, "Vzz_axis": "along c", "isotope": "115In", "quadrupole_coupling_size_MHz": 214, "highest_NQR_line_MHz": 35.7}, "In3": {"Vzz_1e21_V_per_m2": 12.2, "asymmetry": 0.0, "Vzz_axis": "at right angles to c", "isotope": "115In", "quadrupole_coupling_size_MHz": 227, "highest_NQR_line_MHz": 37.9}}}, "structure": {"cell": {"a": 4.686, "c": 9.364}, "sites": [["Ce", "1a", 0, 0, 0], ["Am", "1b", 0, 0, 0.5], ["In", "1c", 0.5, 0.5, 0], ["In", "1d", 0.5, 0.5, 0.5], ["In", "4i", 0, 0.5, 0.2526]], "relaxed_in": "r²SCAN", "starting_structure": "a guess, made by putting other elements into another crystal's structure, with its cell estimated from like compounds, by learned potentials and a fit to DFT's volumes"}, "ground_state": {"method": "r²SCAN", "program": "dft", "energy_above_hull_meV_per_atom": 0, "magnetic_order": "antiferromagnetic", "kind_of_order_is_decided_in_this_method": false}, "notes_on_the_results": {"notes": ["In 10²¹ V/m², Vzz comes out as +0.02 (asymmetry 0.00) at Ce and −0.82 (asymmetry 0.00) at Am. That isn't given as a value, since the f shell may be partly filled, and this calculation can't be relied on for which of its orbitals are filled.", "The remaining notes are on the crystal's structure and ground state.", "Spin–orbit coupling, which is left out, splits the 5f bands of americium, and DFT can miss strong correlation in them, so the real states at the Fermi level may be quite different."]}, "run_times": {"this_property": ["r²SCAN single point with electric field gradients (16 atoms, 512 k-points, spin-polarised): 3.2 min on 16 vCPUs (Intel Xeon).", "r²SCAN single point with electric field gradients on a coarser k-mesh as a check, 3 runs (16 atoms, 243 k-points, spin-polarised): 2.4 to 4.6 min each on 4 vCPUs (Intel Xeon), summing to 11 min.", "r²SCAN search for the lowest filling of the orbitals with electric field gradients on a coarser k-mesh as a check (16 atoms, 243 k-points, spin-polarised): 6.6 min on 4 vCPUs (Intel Xeon).", "Together these used 2.0 vCPU-hours."]}}